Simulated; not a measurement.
{"formula": "SrPtIn3", "space_group": "I4mm", "property": "optical response and colour of a metal", "method": {"name": "r²SCAN", "program": "dft", "known_error": "In our tests on 21 metals, its reflectance near 633 nm missed the measured one by 4 percentage points in the median, but by 19 to 28 in copper, TiN and AuAl₂, and in an earlier test by 38 in VN."}, "notes": ["The spectrum is that of independent particles, without local fields or spin–orbit coupling. The free electrons' damping isn't calculated, but taken as 0.1 eV. The transitions between bands are smeared by 0.1 eV, and their lifetimes, which would smooth peaks and dips, are left out.", "A reflectance is a flat surface's at normal incidence, and the colour is that of its mirror reflection in daylight. They and ε are means over polarisations. The film is free-standing and has that mean ε, and the sunlight is AM1.5G. The sphere is far smaller than the wavelength, and a value for a range is a mean over photon energy. The dip is the lowest clear local minimum from 390 to 750 nm, and its place is only rough.", "The lowest plasmon is taken as the first energy at which ε₁ rises through zero with an ε₂ under 2, or under 5 if that zero is sharp. The strongest peak of energy loss can lie far higher. Over 8 eV ε₁ often grazes zero, so the plasmon can be many eV wide, and another zero could have counted. Its energy hasn't been tested against measurement."], "values": {"unscreened_plasma_energy_of_free_electrons_eV": 5.5, "least_unscreened_plasma_energy_over_polarisations_eV": 5.35, "polarisation_of_plasmon_and_onset": "none, as they are those of the mean ε", "lowest_plasmon_eV": 10.83, "interband_onset_eV": null, "reflectance_percent": {"450 nm": 47, "550 nm": 58, "633 nm": 69, "650 nm": 69}, "permittivity_at_633_nm": {"ε1": -12, "ε2": 13}, "dip_in_reflectance": {"wavelength_nm": 390, "reflectance_percent": 47}, "interband_ε2": {"0.5 eV": 36, "0.75 eV": 29, "1 eV": 30, "1.25 eV": 29, "1.5 eV": 25, "2 eV": 12, "3 eV": 10, "5 eV": 4.8}, "plasmonic_quality_−ε1/ε2_at_633_nm": 0.89, "colour_CIELAB": {"L*": 81, "a*": 6, "b*": 12, "C*": 13}, "sunlight_absorbed_by_an_opaque_piece_percent": 35, "daylight_through_a_10_nm_film_percent": 38, "width_of_hyperbolic_range_eV": 0.0, "absorption_of_a_small_sphere_in_water_um2_per_um3": {"400 to 700 nm": 23, "700 to 1350 nm": 4.7}, "mean_interband_ε2_from_800_to_2500_nm": 29}, "structure": {"cell": {"a": 4.642, "c": 11.925}, "sites": [["Sr", "2a", 0, 0, 0], ["Pt", "2a", 0, 0, 0.384], ["In", "2a", 0, 0, 0.605], ["In", "4b", 0, 0.5, 0.2651]], "relaxed_in": "r²SCAN", "starting_structure": "a calculated one from the Alexandria database"}, "ground_state": {"method": "r²SCAN", "program": "dft", "energy_above_hull_meV_per_atom": 33, "magnetic_order": "none"}, "notes_on_the_results": {"notes": ["The free electrons' plasma energy is 5.50 eV (5.6 across c and 5.3 along c). With the transitions between bands, the lowest plasmon lies at 10.83 eV, where the mean ε₁ rises through zero and ε₂, with the free electrons' part, is 0.74.", "Up to 8 eV, the mean ε₂ of the transitions between bands has a local peak of 11 at 3.3 eV. It is already over 1 at 0.3 eV, the lowest energy that is looked at, so no onset is given. A clear window, in which it stays under 1 just above the plasmon, is looked for only where the plasmon lies under 5 eV.", "At 633 nm, depending on the polarisation, it reflects 71% across c and 66% along c, a contrast of 5 points.", "The absorption of a small sphere of it in water has no strong, clear peak between 0.5 and 5 eV, but rises to 109 μm² per μm³ by 5 eV. The sphere's plasmon needs ε₁ near −3.5 and a small ε₂.", "From 2.33 eV to 2.45 eV, ε₁ is negative for one polarisation and positive for another. But to count as hyperbolic it has to be larger in size than ε₂ in both, and no such range is 0.05 eV wide. Within that stretch it comes nearest at 2.39 eV, where ε is −5.2 + 8.1i across c and 0.35 + 11i along c."]}, "run_times": {"this_property": ["r²SCAN single point with independent-particle optics (5 atoms, 512 k-points, 81 bands, k·p interpolation between the k-points): 46 s on 4 vCPUs (AMD EPYC)."]}}